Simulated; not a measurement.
{"formula": "Ca4V2O9", "space_group": "P-3c1", "property": "Seebeck coefficient against doping and temperature", "of": {"carriers": "holes"}, "method": {"name": "Boltzmann equation at a constant relaxation time, on r²SCAN's bands with spin–orbit coupling", "program": "The DFT code and BoltzTraP2 26.3.1", "known_error": "In our only tests with gaps over 1 eV in r²SCAN, on three oxides and TiCoSb, whose gaps reach 2.2 eV, it fell short of all 14 measured coefficients, typically by a third. Our checks add no k-points between the lines that a note describes, so a value can occasionally be off by several times what they show, above all where many bands cross near an edge, as in a supercell."}, "notes": ["Each mass is that of one parabolic band with as many holes and the same conductivity or Seebeck coefficient.", "The values without an axis are for grains of all orientations side by side.", "While one sign of carrier conducts, the coefficient depends on how the relaxation time changes with energy, and not on its length. The second set of values has scattering in proportion to the density of states, which in doped crystals missed measurements by more, nearly always falling short, and sometimes had the wrong sign.", "Doping only moves the Fermi level in the static crystal's bands, which is crude at 10²¹ per cm³. Phonon drag and polarons are left out, and whether the crystal can be so doped or so heated isn't calculated.", "The remaining notes are on the crystal's structure and ground state.", "In our tests on thirteen oxides of pentavalent V, the gap in r²SCAN was from 13% narrower than the measured one to 30% wider, and more often wider."], "caution": "Some of these results are doubtful; see the notes after them.", "values": {"net_doping_per_cm3": [1e+18, 1e+19, 1e+20, 1e+21], "seebeck_coefficient_microvolt_per_K": {"300 K": [818, 620, 421, 222], "600 K": [835, 637, 438, 236], "900 K": [859, 661, 462, 262]}, "seebeck_coefficient_with_scattering_by_density_of_states_microvolt_per_K": {"300 K": [797, 599, 402, 220], "600 K": [842, 644, 445, 245], "900 K": [863, 664, 466, 265]}, "seebeck_coefficient_by_axis_microvolt_per_K": {"a": {"300 K": [820, 622, 424, 224], "600 K": [834, 636, 437, 234], "900 K": [851, 653, 454, 253]}, "c": {"300 K": [null, null, null, null], "600 K": [878, 680, 483, 297], "900 K": [1030, 832, 634, 444]}}, "conductivity_over_relaxation_time_1e18_per_ohm_m_s": {"300 K": [0.001, 0.01, 0.1, 0.97], "600 K": [0.00072, 0.0072, 0.072, 0.69], "900 K": [0.00058, 0.0058, 0.058, 0.55]}, "conductivity_over_relaxation_time_by_axis_1e18_per_ohm_m_s": {"a": {"300 K": [0.0015, 0.015, 0.15, 1.4], "600 K": [0.0011, 0.011, 0.1, 1.0], "900 K": [0.00083, 0.0083, 0.083, 0.79]}, "c": {"300 K": [null, null, null, null], "600 K": [5.6e-05, 0.00056, 0.0055, 0.051], "900 K": [7.7e-05, 0.00077, 0.0078, 0.079]}}, "fermi_level_below_the_valence_band_top_eV": {"300 K": [-0.19, -0.13, -0.07, -0.01], "600 K": [-0.43, -0.31, -0.19, -0.06], "900 K": [-0.67, -0.49, -0.31, -0.13]}, "conductivity_mass_in_electron_masses": {"300 K": [28, 28, 28, 29], "600 K": [39, 39, 39, 41], "900 K": [49, 49, 49, 51]}, "seebeck_mass_in_electron_masses": {"300 K": [12, 12, 12, 12], "600 K": [7.1, 7.0, 7.0, 6.5], "900 K": [5.7, 5.7, 5.6, 5.4]}, "highest_power_factor_over_relaxation_time_1e10_W_per_m_K2_s": {"300 K": 4.8, "600 K": 3.8, "900 K": 3.8}, "doping_at_that_power_factor_per_cm3": {"300 K": 1e+21, "600 K": 1e+21, "900 K": 1e+21}, "seebeck_coefficient_at_that_power_factor_microvolt_per_K": {"300 K": 222, "600 K": 236, "900 K": 262}, "gap_of_these_bands_eV": 2.36}, "structure": {"cell": {"a": 5.496, "c": 14.283}, "sites": [["Ca", "4d", "1/3", "2/3", 0.0305], ["Ca", "4d", "1/3", "2/3", 0.3034], ["V", "4c", 0, 0, 0.1477], ["O", "6f", 0.2563, 0, 0.25], ["O", "12g", 0.0434, 0.3079, 0.9093]], "relaxed_in": "r²SCAN", "starting_structure": "a guess, made by putting other elements into a known structure and scaling its cell"}, "ground_state": {"method": "r²SCAN", "program": "dft", "energy_above_hull_meV_per_atom": 125, "magnetic_order": "none"}, "notes_on_the_results": {"notes": ["The holes are so heavy that they may hop rather than move in bands, which the calculation assumes.", "The bands have a gap of 2.36 eV, against a gap of 2.36 eV without spin–orbit coupling.", "The sums count the calculated bands' states within 1.2 eV of the band edges, with BoltzTraP2's limit on the Fermi function's argument (fd._FD_XMAX) set to 60. For the second set, our script finds the mean squared velocity at each energy in bins of 0.005 meV, on up to eight randomly shifted k-meshes.", "BoltzTraP2 interpolated the bands from 255 k-points that symmetry leaves distinct, and misses further points near the edges by about 1 meV. The crystal's lattice planes lie up to 14.3 Å apart, so each k-point near a band edge was put on a line of 16 across the zone, at right angles to those planes. As a check, the sums were repeated with lines of half as many, and with a Fourier series that is smoother from one line to the next, each time with other random shifts. That changes the given tables of Seebeck coefficients and conductivities by 5% or less, with a coefficient's size taken as at least 86 μV/K and at most 500. Any that it changes by over 5%, or doesn't give, is null, as is an axis's coefficient wherever its conductivity is. So is any mass or power factor that rests on one, or itself changes by over 10%, or whose best doping isn't settled.", "The highest power factor is sought among the dopings of 10¹⁷ to 10²¹ per cm³ that give the coefficient the carriers' own sign, and leave the Fermi level within 0.5 eV of the gap. At 300, 600 and 900 K it is still rising at one of those limits."]}, "run_times": {"this_property": ["r²SCAN+SOC single point with band energies, 2 runs (30 atoms, 36 k-points): 26 s (bands at 19 k-points) and 35 s (bands at 40 k-points) on 16 vCPUs (AMD EPYC).", "r²SCAN+SOC single point with band energies, 2 runs (30 atoms, 36 k-points, bands at 121 k-points): 3.5 to 5.0 min each on 16 vCPUs (Intel Xeon).", "BoltzTraP2, band interpolation and Boltzmann transport, 3 runs (30 atoms, 27 bands): from 15 s (131 irreducible k-points) to 27 s (255 irreducible k-points) on 4 vCPUs (AMD EPYC), summing to 65 s.", "Together these used 2.6 vCPU-hours."]}}